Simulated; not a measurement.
{"formula": "GaSn4Te5", "space_group": "Immm", "property": "relaxed structure and formation energy", "method": {"name": "r²SCAN+rVV10", "program": "our DFT code"}, "notes": ["A learned potential took the relaxation's first steps, and DFT finished it. No distortion of lower symmetry was looked for, except any that an order of spins or orbitals brings, so the crystal may be unstable against one.", "The values with spin–orbit coupling rest on a further run, with no atom moved. All the others leave it out. In our tests on six compounds, our DFT code and VASP differed by 0.01 eV per atom on average in the coupling's effect on the formation energy.", "The hull is built from a list of measured and predicted phases of these elements, in the same method. Most of those were relaxed by a learned potential and then loosely by DFT, which in a few left the potential's cell as it was.", "The states at the Fermi level are averaged over about 0.1 eV.", "A label such as Sn1 counts that element's sites, in the structure's order.", "The formation energy is relative to α-Ga, grey Sn and trigonal Te.", "Our list of phases has no other structure of this formula, so none was compared."], "values": {"formation_energy_eV_per_atom": -0.255, "energy_above_hull_meV_per_atom": 55, "cohesive_energy_eV_per_atom": 3.2, "band_gap_eV": 0.0, "states_at_fermi_level_per_eV_per_atom": 0.34, "unenhanced_sommerfeld_coefficient_mJ_per_K2_per_mol_of_atoms": 0.81, "density_g_per_cm3": 6.49, "volume_Å3_per_atom": 30.26, "magnetic_order": "none", "formation_energy_with_spin_orbit_eV_per_atom": -0.245, "band_gap_with_spin_orbit_eV": 0.0, "states_at_fermi_level_with_spin_orbit_per_eV_per_atom": 0.35, "dimensions_of_bonding": 3, "is_polar": false, "nearest_neighbours_Å": {"Ga–Te": 3.05, "Sn–Te": 3.1}, "neighbours": {"Ga": "6 Te (4 at 3.05 and 2 at 3.12 Å) [GaTe₆ octahedron]", "Sn1": "6 Te (2 at 3.11, 2 at 3.12 and 2 at 3.17 Å) [SnTe₆ octahedron]", "Sn2": "6 Te (2 at 3.10, 2 at 3.12 and 2 at 3.15 Å) [SnTe₆ octahedron]", "Te1": "4 Sn at 3.10 Å and 2 Ga at 3.12 Å", "Te2": "2 Ga at 3.05 Å and 4 Sn (2 at 3.11 and 2 at 3.12 Å)", "Te3": "6 Sn (2 at 3.12, 2 at 3.15 and 2 at 3.17 Å)"}, "lowest_mixture_of_other_formulas": [{"formula": "SnTe", "space_group": "Fm-3m", "share_of_atoms": 0.8, "formation_energy_eV_per_atom": -0.283, "structure_is_from": "the Materials Project"}, {"formula": "GaTe", "space_group": "C2/m", "share_of_atoms": 0.2, "formation_energy_eV_per_atom": -0.416, "structure_is_from": "the Materials Project"}], "energy_above_that_mixture_meV_per_atom": 55}, "structure": {"cell": {"a": 4.407, "b": 6.23, "c": 22.043}, "sites": [["Ga", "2a", 0, 0, 0], ["Sn", "4i", 0, 0, 0.1954], ["Sn", "4i", 0, 0, 0.4011], ["Te", "2d", 0.5, 0, 0.5], ["Te", "4j", 0.5, 0, 0.0956], ["Te", "4j", 0.5, 0, 0.299]], "relaxed_in": "r²SCAN+rVV10", "before_relaxation": {"source": "a calculated one from the Alexandria database", "space_group": "Immm", "cell": {"a": 4.45, "b": 6.307, "c": 22.399}, "sites": [["Ga", "2a", 0, 0, 0], ["Sn", "4i", 0, 0, 0.1954], ["Sn", "4i", 0, 0, 0.4009], ["Te", "2d", 0.5, 0, 0.5], ["Te", "4j", 0.5, 0, 0.0963], ["Te", "4j", 0.5, 0, 0.2992]]}}, "notes_on_the_results": {"notes": ["Through its 6 Te, Ga shares edges with 2 Ga and 10 Sn, and corners with 2 Ga (Ga–Te–Ga 180°) and 4 Sn. Through its 6 Te, Sn1 shares edges with 1 Ga and 11 Sn, and corners with 2 Ga and 4 Sn (Sn–Te–Sn 175 to 180°). Through its 6 Te, Sn2 shares edges with 4 Ga and 8 Sn, and corners with 6 Sn (Sn–Te–Sn 177 to 180°).", "No moments survive from a start with parallel spins."], "on_the_method": {"known_error": "On compounds with a large volume per atom in our tests, it missed measured formation enthalpies by 0.06 eV per atom and volumes by 1.7% on average. Its competing phases and elements may have used any of our builds. Put on one zero, their energies agreed within 0.13 meV per atom in nine of ten, but about one magnetic run in fifty ended in another state."}}, "run_times": {"relaxation_and_ground_state": ["The learned potential PET-MAD, first guess at the structure, which DFT may not use (10 atoms): 10 s on 4 vCPUs (Intel Xeon).", "Our DFT code, r²SCAN+rVV10 single point, 2 runs (10 atoms): 9 s (25 k-points, spin-polarised) and 9 s (120 k-points, light settings) on 4 vCPUs (AMD EPYC).", "Our DFT code, r²SCAN+rVV10 single point, 2 runs (10 atoms): 5 s (120 k-points, spin-polarised, light settings) and 8 s (336 k-points) on 16 vCPUs (AMD EPYC).", "Our DFT code, r²SCAN+rVV10 relaxation, 2 runs (10 atoms): 13 s (336 k-points, 4 steps) and 16 s (120 k-points, 7 steps) on 16 vCPUs.", "Our DFT code, r²SCAN+rVV10 single point with band energies (10 atoms, 200 k-points, bands at 156 k-points): 12 s on 16 vCPUs (AMD EPYC).", "Our DFT code, r²SCAN+rVV10 single point with density of states (10 atoms, 64 k-points, 512-point k-mesh for the density of states): 11 s on 16 vCPUs (AMD EPYC).", "Our DFT code, r²SCAN+rVV10+SOC single point with density of states (10 atoms, 64 k-points, 512-point k-mesh for the density of states): 20 s on 16 vCPUs (AMD EPYC).", "Together these used 25 vCPU-minutes."]}}